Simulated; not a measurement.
{"formula": "K3Pa2NpSe6", "space_group": "C2/m", "property": "magnetic ground state among collinear orders", "method": {"name": "r²SCAN+rVV10", "program": "dft", "known_error": "On compounds of Ce, Yb and the actinides in our tests, it told rightly whether a magnet has a net moment or is an antiferromagnet in 29 of 41, and gave moments to 30 of 43 that have no magnetic order."}, "notes": ["The moments are spins alone, and a site's is that within a sphere whose radius is about 0.4 of its atom's shortest bond.", "A label such as Se1 counts that element's sites, in the structure's order.", "The values with spin–orbit coupling rest on a further run, with no atom moved and the spins started along c. All the others leave it out. A small change in an actinide's spin doesn't show that the coupling matters little.", "Few compounds of Pa have been made, so a missing competing phase is likelier than usual.", "A partly filled 5f shell has several states in r²SCAN, and a calculation can end in one that is up to 0.1 eV per atom above the lowest, with another gap and another ranking of the magnetic orders.", "The moments on protactinium and neptunium are the spins alone, without the orbital moment, which opposes the spin and is usually as large or larger. The real moments on protactinium and neptunium, and their order, may be quite different, or they may vanish.", "r²SCAN puts the filled 5f levels of protactinium and neptunium too high and the empty ones too low, which can close a gap.", "r²SCAN+rVV10 can give a metal moments that are too large, or that the real one lacks, and can choose the wrong order."], "caution": "Some of these results are doubtful; see the notes after them.", "values": {"magnetic_order": "antiferromagnetic", "kind_of_order_is_decided_in_this_method": false, "net_moment_μB_per_formula_unit": 0.0, "site_moments_μB": {"Pa": [1.32, -1.32], "Np": [3.8, -3.8], "Se1": [0.03, -0.03], "Se3": [0.04, -0.04]}, "with_spin_orbit": {"sizes_of_spin_moments_μB": {"Pa": 1.22, "Np": 3.65}}, "without_it_on_the_same_k_points": {"sizes_of_spin_moments_μB": {"Pa": 1.32, "Np": 3.8}}, "list_of_orders": [{"order": "the ground state's order (spins opposed in none of the Pa–Pa pairs at 4.09 Å, none of the Np–Pa pairs at 4.26 Å and all at 8.05 Å)", "energy_meV_per_magnetic_atom": -1.6}, {"order": "parallel spins", "energy_meV_per_magnetic_atom": 0}, {"order": "spins opposed in half of the Pa–Pa pairs at 4.09 Å, none of the Np–Pa pairs at 4.26 Å and half at 8.05 Å", "energy_meV_per_magnetic_atom": 29}, {"order": "Np opposed to Pa (spins opposed in none of the Pa–Pa pairs at 4.09 Å, all of the Np–Pa pairs at 4.26 Å and all at 8.05 Å)", "energy_meV_per_magnetic_atom": 47}, {"order": "spins opposed in all of the Pa–Pa pairs at 4.09 Å, none of the Np–Pa pairs at 4.26 Å and none at 8.05 Å", "energy_meV_per_magnetic_atom": 57}]}, "structure": {"cell": {"a": 19.564, "b": 4.155, "c": 9.16, "beta": 109.36}, "sites": [["K", "2a", 0, 0, 0], ["K", "4i", 0.3347, 0, 0.6642], ["Pa", "4i", 0.3303, 0, 0.1604], ["Np", "2c", 0, 0, 0.5], ["Se", "4i", 0.1602, 0, 0.6079], ["Se", "4i", 0.173, 0, 0.0677], ["Se", "4i", 0.4888, 0, 0.264]], "relaxed_in": "r²SCAN+rVV10", "starting_structure": "a calculated one from the Alexandria database"}, "ground_state": {"method": "r²SCAN+rVV10", "program": "dft", "energy_above_hull_meV_per_atom": 23}, "notes_on_the_results": {"notes": ["By their coarse meshes of k-points, the list's energies can be several meV off.", "The magnetic order is undecided, since the lowest states are too close to rank with confidence. One of them has a net moment of 8.0 μB per formula unit, and the values are for another. Spins are parallel out to 7.44 Å, and opposed in all of the Np–Pa pairs at 8.05 Å and in all at 8.08 Å.", "This is the lowest state found from 12 collinear starts. The list's distances and energies, per Pa or Np atom, are from rougher runs with fewer k-points, on the structure relaxed from parallel spins. With the full k-points, and relaxed only where that promised a gain, this state lies 2.1 meV per Pa or Np atom below parallel spins. Relaxing this order promised next to no gain, so its structure is the one to which the parallel start relaxed. The list leaves out further states, from +45 up."]}}